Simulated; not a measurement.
{"property": "XPS core-level shifts at a defect", "host": "Hf₀.₅Zr₀.₅O₂ in hafnia's polar orthorhombic form, with Hf and Zr in alternate (001) planes", "formula": "HfZrO4", "space_group": "Pc", "defect": "Sc on a site of Hf next to an interstitial H", "symbol": "Sc_Hf–H_i(0)", "charge": 0, "series": ["Core-level shifts of Sc in Hf₀.₅Zr₀.₅O₂ in hafnia's polar orthorhombic form, with Hf and Zr in alternate (001) planes", "Core-level shifts of the host's atoms around a guest on a site of Hf next to an interstitial H in Hf₀.₅Zr₀.₅O₂ in hafnia's polar orthorhombic form, with Hf and Zr in alternate (001) planes"], "method": "Every value is calculated by DFT, and not measured, in the plane-wave PAW program VASP 6.6.1. The cell has 144 sites, on a lattice from r²SCAN in our DFT code, with one mean-value k-point, a cutoff of 410 eV and the PAW files H, Hf_sv_GW, O, Sc_sv and Zr_sv. The start is the lowest state of this charge in an earlier search of many sites, shapes and spins, in r²SCAN and HSE06. Its relaxation is in the meta-GGA r²SCAN, as a closed shell. That state's bonds, charges and core levels are used to choose at most three atoms, within 5.5 Å of the defect. On that structure, r²SCAN, the screened hybrid HSE06 and the GGA PBEsol give each one's binding energy as the difference of two total energies (ΔSCF), without and with a whole core hole. Its electron leaves the cell, the valence electrons relax, and the atoms and the other core electrons are held. The hole has no spin, and there is no spin–orbit coupling. Such an energy holds a constant of the PAW file, so only its shift is given, from a reference in the same supercell. Our own code aligns each cell with the perfect one by its far atoms' core levels, and takes out the potential of a charged defect's images, as Kumagai and Oba's point charges (Phys. Rev. B 89, 195205) in the crystal's calculated static permittivity. Bader charges are from critic2, with the smooth valence density summed in the whole density's basins, so they can differ from all-electron ones. The warm-ups start from neutral atoms' density, which in a charged cell draws a harmless warning from VASP's mixer (BRMIX).", "definitions": "A positive shift is to a higher binding energy. It's that between two peaks of one sample, with one Fermi level, in the limit of few defects. A defect that moves the Fermi level also moves all the peaks together, which isn't counted. A charged defect's own potential is counted, with no screening by free carriers or by a nearby defect of the other sign. The initial-state part is from the Kohn–Sham core level in the ground state, and the screening part is the rest, which is negative where the electrons screen the hole better than at the reference. The final state is the one that an SCF with a closed shell reached, and there are no satellites, widths or intensities. Few atoms lie beside a dilute defect, so a shift doesn't show that its peak could be seen. A small v is a vacancy.", "lab_check": "This method missed its lab check, whose mark was a mean miss of 25%. On 36 shifts of a host's atom with one or two known bonds changed, r²SCAN's mean miss was 0.63 eV, or 56% of the measured shifts' mean size (59% in HSE06 and 52% in PBEsol). Of the 34 that were measured at 0.3 eV or more, it gave 33 the right sign and 1 almost no shift, but it gave the smaller shift of Si–H in silicon the wrong sign. All are lines of O, C, Si, Ge or As, so no metal's line was checked, and none was measured at a lone defect in a bulk crystal. They are of the same bond at a surface, at an interface or in a film, where its strain, screening and charge differ. Our shift was too large in 13 of the 14 where our defect was charged (mostly O–H), and too small in 15 of the 22 where it was neutral. On 6 shifts between two forms of a guest, mostly in heavily doped or implanted samples, r²SCAN's mean miss was 2.55 eV (89%), with every sign right. Most of that miss is from two shifts in SiO₂ between forms of opposite charge, which it made about 2.5 times too large.", "known_error": "In our tests in r²SCAN, a cell about twice as large moved 35 shifts at 16 charged defects by a mean 0.02 eV (1.5% of their mean size) and at most 0.08, and 12 shifts at 6 neutral ones by a mean 0.04 eV (6%) and at most 0.15, at a deep defect in silicon. A cutoff of 600 eV with harder PAW files for the light elements moved 20 shifts by a mean 0.01 eV (0.7%). Like atoms' core levels in the perfect cells differ by up to 0.04 eV, and mostly by under 0.01, so a shift of under 0.1 eV means little. Searching 61 defects again, with three times the random moves, found a lower state at 7 of their 183 stable charges (4%).", "notes": ["H has no core level."], "lines": [{"line": "Sc 2p", "atom": "Sc2", "which": "the defect's own Sc", "neighbours_in_r²SCAN": "7 O at 2.10 to 2.27 Å and 1 H at 2.37 Å", "Bader_charge_in_r²SCAN_e": 2.11, "against": "the line of Sc_Hf(-1) in the same crystal", "shift_eV": {"r²SCAN": 0.19, "HSE06": 0.19, "PBEsol": 0.18}, "agreement_between_methods": "The three methods agree on the sign. They span 0.01 eV, or 5% of their mean size.", "parts_in_r²SCAN_eV": {"initial_state": 0.16, "screening": 0.03}, "alignment_and_images_included_in_r²SCAN_eV": 0.15, "reference_sites_in_r²SCAN": [{"neighbours": "7 O at 2.07 to 2.33 Å", "Bader_charge_e": 2.12}]}, {"line": "O 1s", "atom": "O3", "which": "an O that is bonded to H, and is on or near a site of its own, 1.0 Å from the nearest part of the defect", "neighbours_in_r²SCAN": "1 H at 0.97 Å, 1 Sc at 2.17 Å, 1 Hf at 2.24 Å and 1 Zr at 2.31 Å", "Bader_charge_in_r²SCAN_e": -1.35, "against": "the line of O on the same kind of site in the perfect crystal", "shift_eV": {"r²SCAN": 2.12, "HSE06": 2.15, "PBEsol": 1.93}, "shift_from_the_mean_line_of_all_its_sites_eV": {"r²SCAN": 1.89, "HSE06": 1.91, "PBEsol": 1.7}, "agreement_between_methods": "The three methods agree on the sign. They span 0.22 eV, or 11% of their mean size.", "parts_in_r²SCAN_eV": {"initial_state": 1.4, "screening": 0.72}, "alignment_and_images_included_in_r²SCAN_eV": -0.05, "reference_sites_in_r²SCAN": [{"share": 0.25, "neighbours": "2 Hf at 2.12 to 2.24 Å and 2 Zr at 2.15 to 2.26 Å", "Bader_charge_e": -1.34, "shift_from_the_mean_eV": 0.21}, {"share": 0.25, "neighbours": "2 Hf at 2.13 to 2.25 Å and 2 Zr at 2.13 to 2.26 Å", "Bader_charge_e": -1.34, "shift_from_the_mean_eV": 0.23}, {"is_this_atom's": true, "share": 0.25, "neighbours": "2 Hf at 2.04 to 2.13 Å and 1 Zr at 2.17 Å", "Bader_charge_e": -1.32, "shift_from_the_mean_eV": -0.22}, {"share": 0.25, "neighbours": "2 Zr at 2.04 to 2.16 Å and 1 Hf at 2.13 Å", "Bader_charge_e": -1.32, "shift_from_the_mean_eV": -0.22}]}, {"line": "O 1s", "atom": "O6", "which": "of the O at and around the defect, the one with the largest negative initial-state shift, which is on or near a site of its own, 2.1 Å from the nearest part of the defect", "neighbours_in_r²SCAN": "2 Zr at 2.11 to 2.25 Å, 1 Sc at 2.12 Å and 1 Hf at 2.18 Å", "Bader_charge_in_r²SCAN_e": -1.34, "against": "the line of O on the same kind of site in the perfect crystal", "shift_eV": {"r²SCAN": -0.21, "HSE06": -0.22, "PBEsol": -0.2}, "shift_from_the_mean_line_of_all_its_sites_eV": {"r²SCAN": 0.02, "HSE06": 0.03, "PBEsol": 0.03}, "agreement_between_methods": "The three methods agree on the sign. They span 0.02 eV, or 10% of their mean size.", "parts_in_r²SCAN_eV": {"initial_state": -0.19, "screening": -0.02}, "alignment_and_images_included_in_r²SCAN_eV": -0.05, "reference_sites_in_r²SCAN": [{"share": 0.25, "neighbours": "2 Hf at 2.12 to 2.24 Å and 2 Zr at 2.15 to 2.26 Å", "Bader_charge_e": -1.34, "shift_from_the_mean_eV": 0.21}, {"is_this_atom's": true, "share": 0.25, "neighbours": "2 Hf at 2.13 to 2.25 Å and 2 Zr at 2.13 to 2.26 Å", "Bader_charge_e": -1.34, "shift_from_the_mean_eV": 0.23}, {"share": 0.25, "neighbours": "2 Hf at 2.04 to 2.13 Å and 1 Zr at 2.17 Å", "Bader_charge_e": -1.32, "shift_from_the_mean_eV": -0.22}, {"share": 0.25, "neighbours": "2 Zr at 2.04 to 2.16 Å and 1 Hf at 2.13 Å", "Bader_charge_e": -1.32, "shift_from_the_mean_eV": -0.22}]}], "structure_in_r²SCAN": {"shape": "One H lies between the sites, with 1 O at 0.97 Å. One Sc lies on a 7-fold site of Hf, with 7 O at 2.10 to 2.27 Å and 1 H at 2.37 Å. Those two atoms are 2.37 Å apart.", "largest_force_eV_per_Å": 0.03, "triplet_above_the_closed_shell_at_this_structure_and_k_point_eV": 4.61, "nearest_and_most_shifted_atoms": {"columns": "atom, x, y and z (Å from the defect's middle), Bader charge (e), and initial-state shift (eV; Hf 4f, O 1s, Sc 2p and Zr 3d) from its own site in the perfect crystal, or for one of the defect's own atoms from its reference", "rows": ["H1 -0.048 1.171 -0.172 +0.62 –", "Sc2 0.048 -1.171 0.172 +2.11 +0.16", "O3 -0.823 0.696 -0.521 -1.35 +1.40", "O4 1.009 2.641 -1.139 -1.35 +0.11", "O5 -1.403 -2.039 1.409 -1.33 -0.16", "O6 1.107 -2.448 -1.151 -1.34 -0.19", "O7 1.261 -2.428 1.412 -1.33 -0.06", "O8 1.733 0.008 -0.595 -1.33 -0.14", "O9 0.520 -0.026 1.971 -1.32 -0.17", "O10 -1.586 -2.017 -1.153 -1.34 -0.12", "Zr11 -0.322 1.727 -2.530 +2.65 +0.05", "O12 1.247 2.651 1.369 -1.35 +0.00", "O13 -1.599 3.013 -1.150 -1.35 +0.03", "Hf14 -2.695 1.724 0.149 +2.65 +0.09", "Hf15 2.657 1.663 0.115 +2.64 -0.07", "O16 -1.381 3.036 1.375 -1.34 +0.02", "O17 1.251 2.677 -3.711 -1.34 +0.14", "O18 -4.023 2.687 1.401 -1.33 +0.11"]}, "references": {"Sc_Hf(-1)": "One Sc lies on a 7-fold site of Hf, with 7 O at 2.07 to 2.33 Å."}, "primitive_cell_Å": ["0.0000 5.0511 0.0000", "-0.0077 0.0000 5.0781", "5.2654 0.0000 -0.0080"], "supercell_matrix": [[-2, 1, -1], [1, -2, -1], [-1, -2, 1]], "nearest_image_Å": 12.5}, "run_times": ["r²SCAN relaxation in VASP, with core levels and a triplet's single point, 2 runs (144 to 145 atoms): 953 to 1,286 s each on 16 vCPUs (AMD EPYC, Intel Xeon).", "r²SCAN relaxation of the perfect cell in VASP, with core levels (144 atoms): 748 s on 16 vCPUs (AMD EPYC).", "r²SCAN single point in VASP, and its Bader charges in critic2, 3 runs (144 to 145 atoms): 229 to 280 s each on 16 vCPUs (AMD EPYC, Intel Xeon).", "r²SCAN single points without a core hole and with each, in VASP, from a semilocal warm-up, 3 runs (144 to 145 atoms): 811 to 1,381 s each on 16 vCPUs (AMD EPYC, Intel Xeon).", "HSE06 single point without a core hole, in VASP, from a semilocal warm-up, 3 runs (144 to 145 atoms): 1,276 to 1,821 s each on 16 vCPUs (AMD EPYC, Intel Xeon).", "HSE06 single point with a core hole, in VASP, from a semilocal warm-up, 8 runs (144 to 145 atoms): 953 to 1,782 s each on 16 vCPUs (AMD EPYC, Intel Xeon).", "PBEsol single points without a core hole and with each, in VASP, from a semilocal warm-up, 3 runs (144 to 145 atoms): 459 to 849 s each on 16 vCPUs (AMD EPYC, Intel Xeon).", "PBEsol single point without a core hole, in VASP, from a semilocal warm-up (144 atoms): 122 s on 16 vCPUs (AMD EPYC)."]}